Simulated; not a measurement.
{"formula": "Pd13Cu3", "space_group": "Amm2", "property": "Bader charges", "method": {"name": "r²SCAN, with Bader's analysis of the density", "program": "our DFT code", "known_error": "In our tests on over 100 crystals, our DFT code's and VASP's mean charges of an element differed by 0.01 e in the median, and by about 0.3 e at most, in perchlorates, where our DFT code's match a calculation with all the electrons."}, "notes": ["Sites are numbered by element in the order of the structure's list, and are given only where an element's atoms differ by 0.05 e or more.", "A Bader charge is not an oxidation state: in a salt it's usually smaller, and in an alloy it also counts how the atoms share the space.", "Our own script averages the atoms' charges, and gives any maximum of the density on a bond between two like atoms of a non-metal or metalloid to those atoms.", "Electrons between the atoms, as in an electride, count as an atom's unless the density has a maximum there."], "caution": "The crystal's structure or ground state is in some doubt; see the notes after the results.", "structure": {"cell": {"a": 7.697, "b": 7.722, "c": 7.737}, "sites": [["Pd", "2a", 0, 0, 0.0004], ["Pd", "2a", 0, 0, 0.4924], ["Pd", "2b", 0.5, 0, 0.0001], ["Pd", "4c", 0.2555, 0, 0.7442], ["Pd", "4d", 0, 0.2475, 0.2459], ["Pd", "4e", 0.5, 0.2412, 0.2492], ["Pd", "8f", 0.2536, 0.2473, 0.4963], ["Cu", "2b", 0.5, 0, 0.496], ["Cu", "4c", 0.2508, 0, 0.2477]], "relaxed_in": "r²SCAN", "starting_structure": "a calculated one from the Alexandria database"}, "values": {"mean_charges_e": {"Pd": -0.07, "Cu": 0.29}, "charges_of_unlike_sites_e": {"Pd1": -0.05, "Pd2": -0.06, "Pd3": -0.06, "Pd4": -0.03, "Pd5": -0.06, "Pd6": -0.1, "Pd7": -0.08}, "mean_basin_volumes_Å3": {"Pd": 15.1, "Cu": 11.3}}, "ground_state": {"method": "r²SCAN", "program": "our DFT code", "energy_above_hull_meV_per_atom": 12, "magnetic_order": "ferromagnetic", "kind_of_order_is_decided_in_this_method": false}, "notes_on_the_results": {"notes": ["The remaining notes are on the crystal's structure and ground state.", "The magnetic order is undecided, since the lowest states are too close to rank with confidence. DFT often gives a metal weak moments that the real one lacks, so this one's may not be real."]}, "run_times": {"this_property": ["Our DFT code, r²SCAN single point with Bader charges (16 atoms, 392 k-points, spin-polarised): 86 s on 16 vCPUs (AMD EPYC)."]}}